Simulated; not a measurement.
{"formula": "LiCrS2", "space_group": "P-3m1", "property": "infrared spectrum", "method": {"name": "r²SCAN, from the harmonic vibrations at Γ and the Born charges, with those charges from Berry phases, and with the electronic permittivity in PBEsol+U (U = 2.8 eV on Cr)", "program": "dft", "known_error": "In our tests of r²SCAN on 200 measured infrared and Raman lines of 41 crystals, half of the frequencies were within 1.6% and nine in ten within 7%, soft ones worst, but no intensity was compared with a measurement; none of those tests was on a magnet."}, "notes": ["By symmetry, the optical modes are A1g + Eg, seen in Raman spectra alone; and 2A2u + 2Eu, seen in infrared spectra alone.", "Only a few kinds of bond are examined in naming a mode's motion, so it may also stretch others.", "The magnetic order has less symmetry than the atoms, and the modes are averaged over its domains, so any splitting that it causes is left out.", "The lines are at their harmonic, transverse frequencies. Stability away from Γ wasn't calculated. Intensities are areas, averaged over directions and for a mole of the formula as it's written. A relative one has the largest as 100, and is null where symmetry forbids the line. Brackets give the direction of the field that is absorbed. Only the main shares of the kinetic energy are given.", "The remaining notes are on the crystal's structure and ground state.", "r²SCAN can choose the wrong magnetic order, or give one to a crystal that really has none."], "caution": "Some of these results are doubtful; see the notes after them.", "structure": {"cell": {"a": 3.479, "c": 6.01}, "sites": [["Li", "1a", 0, 0, 0], ["Cr", "1b", 0, 0, 0.5], ["S", "2d", "1/3", "2/3", 0.2762]], "relaxed_in": "r²SCAN", "starting_structure": "a measured one from the Crystallography Open Database"}, "values": {"infrared_active_lines": 4, "strongest_line_cm-1": 317, "its_intensity_km_per_mol": 1023, "total_intensity_km_per_mol": 1832, "highest_polar_longitudinal_frequency_cm-1": 424, "lines": [{"frequency_cm-1": 191, "symmetry": "Eu (⊥ c)", "relative_intensity": 12, "raman_active": false, "kinetic_energy": "Li 89%"}, {"frequency_cm-1": 259, "symmetry": "Eg", "relative_intensity": null, "raman_active": true, "kinetic_energy": "S 100%"}, {"frequency_cm-1": 298, "symmetry": "A2u (∥ c)", "relative_intensity": 64, "raman_active": false, "kinetic_energy": "Li 64%, S 27%"}, {"frequency_cm-1": 317, "symmetry": "Eu (⊥ c)", "relative_intensity": 100, "raman_active": false, "kinetic_energy": "S 48%, Cr 47%", "motion": "stretches Cr–S"}, {"frequency_cm-1": 319, "symmetry": "A1g", "relative_intensity": null, "raman_active": true, "kinetic_energy": "S 100%"}, {"frequency_cm-1": 382, "symmetry": "A2u (∥ c)", "relative_intensity": 3, "raman_active": false, "kinetic_energy": "Cr 50%, Li 30%, S 21%", "motion": "stretches Cr–S"}]}, "ground_state": {"method": "r²SCAN", "program": "dft", "energy_above_hull_meV_per_atom": 0, "magnetic_order": "antiferromagnetic"}, "notes_on_the_results": {"notes": ["Those differ slightly, which adds to the error of any difference between the runs, and can by itself fail a check.", "HSE06 gave no electronic permittivity. The response to a field didn't converge with the k-points of our usual mesh, and no finer one was run. So PBEsol stood in for HSE06, with a U of 2.8 eV on Cr. In our tests PBEsol+U's value was 8 to 34% above HSE06's in seven magnets, and 81% in one with a narrow gap, so it doesn't compare well with another crystal's in HSE06.", "The Born charges, as means over directions and each element's atoms, are 1.37 for Li, 2.26 for Cr and −1.82 for S. A line's dipole needn't follow from the mean Born charges, since their principal values run from 1.07 to 1.98 for Li, from 0.84 to 2.97 for Cr and from −2.02 to −1.41 for S.", "The remaining notes are on the crystal's structure and ground state.", "In its magnetic order, a distortion strains the crystal by up to 0.5% and shifts atoms by up to 0.03 Å, which is averaged out in the structure that is given.", "Without a U, the gap in r²SCAN of a compound with moments on an open d shell can be several times too narrow."]}, "run_times": {"this_property": ["r²SCAN finite-difference Γ-point phonons with their ground state (16 atoms, 72 k-points, spin-polarised): 2.6 min on 16 vCPUs (AMD EPYC).", "r²SCAN single point with Berry-phase polarisation, 17 runs (16 atoms, 144 k-points, spin-polarised): 9 to 26 s each on 16 vCPUs, summing to 5.0 min.", "HSE06 single point (16 atoms, 20 k-points, spin-polarised): 19 s on 16 vCPUs (AMD EPYC).", "HSE06 DFPT permittivity and Born charges with their ground state (16 atoms, 20 k-points, spin-polarised): 15 min on 32 vCPUs (AMD EPYC).", "PBEsol+U single point (16 atoms, 48 k-points, spin-polarised): 12 s on 4 vCPUs (AMD EPYC).", "PBEsol+U single point (16 atoms, 144 k-points, spin-polarised): 8 s on 16 vCPUs (AMD EPYC).", "PBEsol+U single point with band energies, 3 runs (16 atoms, 144 k-points, spin-polarised): from 9 s (bands at 24 k-points) to 11 s (bands at 44 k-points) on 16 vCPUs (AMD EPYC), summing to 31 s.", "PBEsol+U DFPT permittivity and Born charges with their ground state (16 atoms, 20 k-points, spin-polarised): 39 s on 16 vCPUs (AMD EPYC).", "PBEsol+U DFPT permittivity and Born charges with their ground state (16 atoms, 72 k-points, further k-points of its own for the field's response, spin-polarised): 53 s on 16 vCPUs (AMD EPYC).", "Together these used 11 vCPU-hours."]}}